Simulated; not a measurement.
{"formula": "MgFe2Al9", "space_group": "P6/mmm", "property": "magnetic moments under pressure", "method": {"name": "r²SCAN, from cells of slightly less and more volume with the shape and atoms relaxed, at 0 K", "program": "dft", "known_error": "In our tests of r²SCAN on three strongly magnetic metals, the net moment's fall with pressure was within 12% of the measured one in two of them, but three times too small in YFe₂, and in 29 crystals whose d ln m/d ln V was 1 or more, another meta-GGA found no magnetic order in half, and typically differed by a factor of two in the rest."}, "notes": ["The remaining notes are on the crystal's structure and ground state.", "r²SCAN puts the magnetic metals Cr, Fe and Co too low in energy beside many of their compounds, so one that has been made can seem unstable, most of all where that element is among its competing phases.", "r²SCAN can give a metal moments that are too large, or that the real one lacks, and can choose the wrong order."], "structure": {"cell": {"a": 8.236, "c": 3.268}, "sites": [["Mg", "1a", 0, 0, 0], ["Fe", "2c", "1/3", "2/3", 0], ["Al", "3f", 0.5, 0, 0], ["Al", "6m", 0.1987, 0.3974, 0.5]], "relaxed_in": "r²SCAN", "starting_structure": "a guess, made by putting other elements into another crystal's structure, and relaxing or resizing it with learned potentials"}, "values": {"log_moment_slope_with_log_volume": 2.71, "hydrostatic_bulk_modulus_GPa": 68.2}, "ground_state": {"method": "r²SCAN", "program": "dft", "energy_above_hull_meV_per_atom": 60, "magnetic_order": "antiferromagnetic"}, "notes_on_the_results": {"notes": ["With 2% less and more volume (steps of 0.02 in ln V), and the shape and atoms relaxed, in the same magnetic order, the pressure changes by +1.38 and −1.35 GPa, which is a bulk modulus of 68.2 GPa. Each 1% of volume changes a by 0.11% and c by 0.78%.", "The integral of the spin density's size, which is 0.24 μB per atom, changes by −5.93% when squeezed and by +4.89% when stretched, so d ln m/d ln V is 2.71."]}, "run_times": {"this_property": ["r²SCAN relaxation in a fixed cell, 8 runs (24 atoms, 240 k-points, spin-polarised): from 17 s (1 step) to 64 s (4 steps) on 16 vCPUs, summing to 4.4 min."]}}